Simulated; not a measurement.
{"formula": "Al", "space_group": "R-3m", "property": "optical response and colour of a metal", "method": {"name": "r²SCAN", "program": "dft", "known_error": "In our tests on 21 metals, its reflectance near 633 nm missed the measured one by 4 percentage points in the median, but by 19 to 28 in copper, TiN and AuAl₂, and in an earlier test by 38 in VN."}, "notes": ["The spectrum is that of independent particles, without local fields or spin–orbit coupling. The free electrons' damping isn't calculated, but taken as 0.1 eV. The transitions between bands are smeared by 0.1 eV, and their lifetimes, which would smooth peaks and dips, are left out.", "A reflectance is a flat surface's at normal incidence, and the colour is that of its mirror reflection in daylight. They and ε are means over polarisations. The film is free-standing and has that mean ε, and the sunlight is AM1.5G. The sphere is far smaller than the wavelength, and a value for a range is a mean over photon energy.", "The lowest plasmon is taken as the first energy at which ε₁ rises through zero with an ε₂ under 2, or under 5 if that zero is sharp. The strongest peak of energy loss can lie far higher. Over 8 eV ε₁ often grazes zero, so the plasmon can be many eV wide, and another zero could have counted. Its energy hasn't been tested against measurement."], "caution": "The crystal's structure or ground state is in some doubt; see the notes after the results.", "values": {"unscreened_plasma_energy_of_free_electrons_eV": 11.69, "least_unscreened_plasma_energy_over_polarisations_eV": 11.46, "polarisation_of_plasmon_and_onset": "none, as they are those of the mean ε", "lowest_plasmon_eV": 16.03, "interband_onset_eV": null, "reflectance_percent": {"450 nm": 93, "550 nm": 93, "633 nm": 93, "650 nm": 93}, "permittivity_at_633_nm": {"ε1": -63, "ε2": 20}, "interband_ε2": {"0.5 eV": 137, "0.75 eV": 114, "1 eV": 72, "1.25 eV": 79, "1.5 eV": 49, "2 eV": 17, "3 eV": 5.1, "5 eV": 1.2}, "plasmonic_quality_−ε1/ε2_at_633_nm": 3.2, "colour_CIELAB": {"L*": 97, "a*": 0, "b*": 0, "C*": 0}, "sunlight_absorbed_by_an_opaque_piece_percent": 8, "daylight_through_a_10_nm_film_percent": 8, "width_of_hyperbolic_range_eV": 0.0, "absorption_of_a_small_sphere_in_water_um2_per_um3": {"400 to 700 nm": 1.9, "700 to 1350 nm": 0.64}, "mean_interband_ε2_from_800_to_2500_nm": 87}, "measured": ["Measured on Al (Fm-3m): plasma energy 14.98 eV.", "Measured on Al (Fm-3m): plasma energy 15.1 eV (Drude plasma energy).", "Measured on Al (Fm-3m): plasma energy 12.5 eV (Drude fit to optical data)."], "structure": {"cell": {"a": 2.821, "c": 20.916}, "sites": [["Al", "3a", 0, 0, 0], ["Al", "6c", 0, 0, 0.2225]], "relaxed_in": "r²SCAN", "starting_structure": "a calculated one from the Open Quantum Materials Database"}, "ground_state": {"method": "r²SCAN", "program": "dft", "energy_above_hull_meV_per_atom": 24, "magnetic_order": "none"}, "notes_on_the_results": {"notes": ["The free electrons' plasma energy is 11.69 eV (11.5 across c and 12.1 along c). With the transitions between bands, the lowest plasmon lies at 16.03 eV, where the mean ε₁ rises through zero and ε₂, with the free electrons' part, is 0.04.", "The mean ε₂ of the transitions between bands is already over 1 at 0.3 eV, the lowest energy that is looked at, so no onset is given. A clear window, in which it stays under 1 just above the plasmon, is looked for only where the plasmon lies under 5 eV.", "The absorption of a small sphere of it in water has no strong, clear peak between 0.5 and 5 eV, but rises to 20 μm² per μm³ by 5 eV. The sphere's plasmon needs ε₁ near −3.5 and a small ε₂.", "The remaining notes are on the crystal's structure and ground state.", "Another structure of this formula, a measured one (COD 9012002) in space group Fm-3m, lies 23 meV per atom below the crystal."]}, "run_times": {"this_property": ["r²SCAN single point with independent-particle optics (3 atoms, 1,350 k-points, 23 bands, k·p interpolation between the k-points): 24 s on 4 vCPUs (AMD EPYC)."]}}